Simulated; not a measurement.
{"formula": "Ba3P2", "space_group": "Ia-3", "property": "relaxed structure and formation energy", "method": {"name": "r²SCAN+rVV10", "program": "dft"}, "notes": ["A learned potential took the relaxation's first steps, and DFT finished it. No distortion of lower symmetry was looked for, except any that an order of spins or orbitals brings, so the crystal may be unstable against one.", "The hull is built from a list of measured and predicted phases of these elements, in the same method. Most of those were relaxed by a learned potential and then loosely by DFT, which in a few left the potential's cell as it was.", "A label such as P1 counts that element's sites, in the structure's order.", "The formation energy is relative to bcc Ba and black P (measured enthalpies usually start from red P or else from white P, which lies higher).", "The gap in r²SCAN+rVV10 is typically 20 to 30% too narrow, by our tests."], "structure": {"cell": {"a": 14.978}, "sites": [["Ba", "48e", 0.0951, 0.1402, 0.6324], ["P", "8a", 0, 0, 0], ["P", "24d", 0.2913, 0, 0.25]], "relaxed_in": "r²SCAN+rVV10", "before_relaxation": {"source": "a guess, made by putting other elements into another crystal's structure, and relaxing or resizing it with learned potentials", "space_group": "Ia-3", "cell": {"a": 15.021}, "sites": [["Ba", "48e", 0.0948, 0.1385, 0.6333], ["P", "8a", 0, 0, 0], ["P", "24d", 0.2924, 0, 0.25]]}}, "values": {"formation_energy_eV_per_atom": -1.194, "energy_above_hull_meV_per_atom": 65, "cohesive_energy_eV_per_atom": 3.95, "band_gap_eV": 1.2, "gap_is_direct": true, "least_direct_gap_eV": 1.2, "density_g_per_cm3": 3.75, "volume_Å3_per_atom": 42.0, "magnetic_order": "none", "dimensions_of_bonding": 3, "is_polar": false, "nearest_neighbours_Å": {"Ba–P": 3.22}, "neighbours": {"Ba": "4 P (3 at 3.22 and 1 at 3.23 Å) [BaP₄, with angles of 98, 99, 126 and 128°]", "P1": "6 Ba at 3.22 Å", "P2": "6 Ba (4 at 3.22 and 2 at 3.23 Å)"}, "lowest_mixture_of_other_formulas": [{"formula": "Ba5P3", "space_group": "P6_3/mcm", "share_of_atoms": 0.533, "formation_energy_eV_per_atom": -1.191, "structure_is_by_analogy": true}, {"formula": "Ba4P3", "space_group": "Pbam", "share_of_atoms": 0.467, "formation_energy_eV_per_atom": -1.28, "structure_is_from": "the Materials Project"}], "energy_above_that_mixture_meV_per_atom": 39}, "measured": ["Measured on Ba3P2 (phase not stated): formation enthalpy -118 kcal/mol, or -1.023 eV/atom (298 K).", "Measured on Ba3P2 (phase not stated): formation enthalpy -118 kcal/mol (298 K)."], "notes_on_the_results": {"notes": ["Through its 4 P, Ba shares edges with 4 Ba, and corners with 12 Ba (Ba–P–Ba 85 to 180°).", "The crystal lies 65 meV per atom above another structure of this formula, one from the Materials Project in space group I-42d. That structure has a formation energy of −1.259 eV per atom and 35.0 Å³ per atom, and is listed with 40 atoms in its primitive cell. On its own mesh of k-points, that structure's gap is 0.3 eV in r²SCAN+rVV10 (a full calculation, which looks between those k-points, may find it up to 1 eV narrower, or closed).", "The relaxed crystal is itself among the listed phases, one built by analogy with a form of Mg₃P₂.", "No moments survive from a start with parallel spins.", "The band gap is direct, at Γ."], "on_the_method": {"known_error": "On compounds with a large volume per atom in our tests, it missed measured formation enthalpies by 0.06 eV per atom and volumes by 1.7% on average. Its competing phases and elements may have used any of our builds. Put on one zero, their energies agreed within 0.13 meV per atom in nine of ten, but about one magnetic run in fifty ended in another state."}}, "run_times": {"relaxation_and_ground_state": ["The learned potential PET-MAD, first guess at the structure, which DFT may not use (40 atoms): 16 s on 4 vCPUs (Intel Xeon).", "r²SCAN+rVV10 single point (40 atoms, 2×2×2 k-mesh, spin-polarised): 13 s on 16 vCPUs (AMD EPYC).", "r²SCAN+rVV10 relaxation, 2 runs (40 atoms): 13 s (3×3×3 k-mesh, 2 steps) and 17 s (2×2×2 k-mesh, 5 steps) on 16 vCPUs (AMD EPYC).", "r²SCAN+rVV10 single point with band energies, 2 runs (40 atoms, 2×2×2 k-mesh): 22 s (bands at 2 k-points) and 33 s (bands at 7 k-points) on 16 vCPUs (Intel Xeon).", "Together these used 27 vCPU-minutes."]}}